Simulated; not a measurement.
{"formula": "Zn2SnGeN4", "space_group": "I-4", "property": "vacancy", "of": {"defect": "Zn vacancy", "site": ["Zn", "2c", 0, 0.5, 0.25], "charge": 0}, "method": {"name": "r²SCAN supercell, relaxed in a fixed cell", "program": "dft", "known_error": "In 25 pure metals the vacancy's energy was 0.3 eV from the measured one on average and up to 1.1 eV off, and five vacancies other than O's in compounds with a gap were 0.2 to 1.1 eV too low; no alloy or metallic compound was checked, and of magnetic compounds only two oxides, whose O vacancies were 0.3 and 0.9 eV too high."}, "notes": ["It is in a supercell of 80 atoms that repeats every 10.3 Å.", "In the compound the chemical potential of Zn is at most its element's, and wherever it is lower, the vacancy costs less by as much.", "Only the neutral defect was calculated, though in a crystal with a gap a charged one may cost less.", "An element's sites are numbered in the order in which the structure lists them.", "The values leave out spin–orbit coupling.", "The remaining notes are on the crystal's structure and ground state.", "The gap in r²SCAN is typically 20 to 30% too narrow, by our tests."], "caution": "Some of these results are doubtful; see the notes after them.", "structure": {"cell": {"a": 4.647, "c": 9.166}, "sites": [["Zn", "2a", 0, 0, 0], ["Zn", "2c", 0, 0.5, 0.25], ["Sn", "2b", 0, 0, 0.5], ["Ge", "2d", 0, 0.5, 0.75], ["N", "8g", 0.2306, 0.2647, 0.8673]], "relaxed_in": "r²SCAN", "starting_structure": "a calculated one from the Open Quantum Materials Database"}, "values": {"formation_energy_with_its_atom_put_in_its_element_eV": 5.16, "the_same_with_no_atom_moved_eV": 5.64, "element_as": "hcp Zn (space group P6_3/mmc)", "change_of_net_moment_muB": 2.0}, "ground_state": {"method": "r²SCAN", "program": "dft", "energy_above_hull_meV_per_atom": 15, "magnetic_order": "none"}, "notes_on_the_results": {"notes": ["Of the sites that DFT relaxed, the cheapest is Zn2.", "Relaxing moves the nearest atoms: 4 N by 0.09 to 0.27 Å outwards.", "The crystal's gap in r²SCAN is 1.16 eV, and the vacancy leaves 2.0 empty states in it, about 0.5 eV above the valence band.", "Many real oxides, nitrides and halides trap a hole on one or two anions beside a cation's vacancy, and a functional without exact exchange tends to spread it. So such a vacancy's empty levels may lie much deeper in the gap, and nothing here shows that it is a shallow acceptor.", "A learned potential (PET-OMat) gave DFT its first guesses, and found no other low minimum by pushing the atoms around this vacancy. Four further starting structures for DFT had a new bond between two of the vacancy's anions. Those gave no clearly lower form. Also relaxed: Zn1 from its first guess, 0.29 eV higher (its largest move is N's 0.22 Å); Zn2 from a starting structure with bonded anions, 1.09 eV higher (its largest move is N's 1.54 Å and its shortest new contact is N–N at 1.12 Å); Zn1 from a starting structure with bonded anions, 1.74 eV higher (its largest move is N's 1.72 Å, its shortest new contact is N–N at 1.23 Å and its highest filled level lies about 0.7 eV above the valence band); Zn2 from a starting structure with bonded anions, 1.95 eV higher; Zn1 from a starting structure with bonded anions, 2.72 eV higher."]}, "run_times": {"this_property": ["The learned potential PET-OMat, relaxations of a supercell with a vacancy (79 atoms, 2 defect positions): 50 s on 16 vCPUs (Intel Xeon).", "r²SCAN relaxation in a fixed cell, 10 runs (8 k-points): from 20 s (79 atoms, 4 steps) to 5.8 min (79 atoms, spin-polarised, 13 steps) on 16 vCPUs, summing to 24 min.", "r²SCAN single point, 21 runs (79 atoms, spin-polarised): from 42 s (8 k-points) to 3.0 min (3×3×3 k-mesh) on 16 vCPUs, summing to 32 min.", "r²SCAN single point, 2 runs (8 atoms): 12 s (80 k-points) and 28 s (270 k-points) on 4 vCPUs (Intel Xeon).", "Together these used 15 vCPU-hours.", "Its runs, timed or not, include those on the perfect crystal, but not any shared ones behind its element's energy."]}}